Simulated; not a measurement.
{"formula": "Co2Ta9S6", "space_group": "P-62m", "property": "dilute substitutional solute", "of": {"solute": "Pd"}, "method": {"name": "r²SCAN supercell, relaxed in a fixed cell and corrected for its strain", "program": "dft", "known_error": "In pure non-magnetic metals, plain r²SCAN missed 22 measured heats of solution by 0.13 eV on average and up to 0.5, 32 changes of volume by 0.6 Å³ and up to 3.8, with transition metals' the worst, and 18 bindings with a vacancy by 0.07 eV and up to 0.2, and all three heats at saturation were 0.3 to 0.7 eV too high; no compound was checked; no magnet was checked in this functional."}, "notes": ["An element's sites are numbered in the order in which the structure lists them.", "The values leave out spin–orbit coupling.", "The remaining notes are on the crystal's structure and ground state.", "A measured crystal that otherwise matches it is reported with a distortion to a lower symmetry, which the calculated one lacks.", "r²SCAN can give a metal moments that are too large, or that the real one lacks, and can choose the wrong order."], "caution": "The crystal's structure or ground state is in some doubt; see the notes after the results.", "structure": {"cell": {"a": 10.224, "c": 3.346}, "sites": [["Co", "2c", "1/3", "2/3", 0], ["Ta", "3f", 0.4556, 0, 0], ["Ta", "6k", 0.2002, 0.737, 0.5], ["S", "3f", 0.7037, 0, 0], ["S", "3g", 0.2728, 0, 0.5]], "relaxed_in": "r²SCAN", "starting_structure": "a calculated one from the Materials Project"}, "values": {"replaces": "S", "site": ["S", "3f", 0.7037, 0, 0], "heat_of_solution_from_its_element_eV": 0.19, "chemical_potential_of_the_replaced_atom_for_that_heat_from_its_element_eV": -2.12, "heat_of_solution_at_saturation_eV": 0.87, "change_of_volume_Å3_per_solute_atom": -2.1}, "ground_state": {"method": "r²SCAN", "program": "dft", "energy_above_hull_meV_per_atom": 0, "magnetic_order": "antiferromagnetic"}, "notes_on_the_results": {"notes": ["One atom of Pd took the place of one of S or Co or Ta in an antiferromagnetic supercell of 68 atoms that repeats every 10.8 Å, and the atoms were relaxed in the fixed cell. Each of ten unlike sites was calculated.", "Its heat of solution on S1 is 0.19 eV, counted from fcc Pd (space group Fm-3m, ferromagnetic in r²SCAN, unlike the real metal; the moments lower that metal by about 10 meV per Pd atom). That is for the growth of the host that favours the solute most, with a chemical potential, counted from the element at 0 K, of −2.12 eV for S, in equilibrium with solid Ta₃S₂ from the Materials Project and solid Ta₂Co from the Materials Project. The heat would be 0.20 eV on S1, 0.35 eV on Co, 1.20 eV on S2, 1.28 eV on S2, 1.32 eV on Ta2, 1.35 eV on Ta2, 1.38 eV on Ta2, 1.62 eV on Ta1 and 1.64 eV on Ta1, in the growth that favours each. So those differences needn't be site preferences. The Pd prefers the site of S1 to that of Co by 0.16 eV where the host is grown poorest in S or Co, and the site of S1 to that of Co by 0.20 eV where it is poorest in Ta. At saturation the heat on S1 is 0.87 eV, with chemical potentials, counted from the elements at 0 K, of −0.62 eV for Pd and −2.06 eV for S, in equilibrium with solid TaPd₂ from the Materials Project, solid Ta₂Co from the Materials Project and solid TaPd from the Materials Project. The higher the heat at saturation, the less dissolves.", "With the Pd on S1, relaxing moves the nearest atoms: 5 Ta by under 0.01 Å on average. The Pd ends 0.51 Å off the site, and as nearest neighbours has 5 Ta at 2.74 to 2.98 Å and 4 S at 3.11 Å. By the cell's stress and the host's bulk modulus, each atom of Pd would shrink the crystal by 2.1 Å³, or 12% of a mean atom's volume. The Pd has next to no moment.", "On S1 the Pd would change the volume by −2.2 Å³, ends 0.52 Å off the site, and has 5 Ta at 2.74 to 2.99 Å and 4 S at 3.11 Å. On Co it would change the volume by +5.4 Å³, and has 9 Ta at 2.58 to 3.00 Å. On S2 it would change the volume by −1.9 Å³, ends 0.51 Å off the site, and has 4 Ta at 2.62 to 2.87 Å. On S2 it would change the volume by −2.1 Å³, ends 0.51 Å off the site, and has 4 Ta at 2.62 to 2.87 Å. On Ta2 it would change the volume by +1.3 Å³, and has 2 Co at 2.48 Å and 3 S at 2.49 to 2.62 Å.", "No site between the atoms was calculated. Each cell was relaxed again after the Pd had been pushed 0.3 Å off its place, so that no symmetry could hold it. That gained no more than 0.02 eV. A lower form may still have been missed. Zero-point motion and the entropy of vibrations are left out.", "The remaining notes are on the crystal's structure and ground state.", "In its magnetic order, a distortion shifts atoms by up to 0.01 Å, which is averaged out in the structure that is given."]}, "run_times": {"this_property": ["Choice of a supercell: 1 s on 16 vCPUs (AMD EPYC).", "r²SCAN single point, 33 runs (spin-polarised): from 59 s (68 atoms, 16 k-points) to 14 min (68 atoms, 144 k-points) on 16 vCPUs (AMD EPYC), summing to 2.8 h.", "r²SCAN relaxation in a fixed cell, 30 runs (68 atoms, 16 k-points, spin-polarised): from 95 s (4 steps) to 6.2 min (11 steps) on 16 vCPUs, summing to 1.7 h.", "Together these used 71 vCPU-hours.", "Its runs, timed or not, include those on the perfect crystal, but not any shared ones behind its elements' energies and its competing phases."]}}